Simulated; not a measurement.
{"formula": "Sr4Bi3", "space_group": "I-43d", "property": "plasma frequency and Fermi velocity", "method": {"name": "r²SCAN+rVV10", "program": "The DFT code and BoltzTraP2 26.3.1", "known_error": "In our tests on 28 metals, its plasma frequencies missed the measured ones by 13% in the median and were mostly too high, most of all in the magnets Fe and FeSn, at 1.7 and 2.6 times the measured."}, "notes": ["BoltzTraP2 interpolated the bands from 56 irreducible k-points. The sums over the Fermi surface are at 300 K, without spin–orbit coupling. The plasma frequency is Drude's, unscreened. All electrons are taken to have one mean free path λ, which isn't calculated. Correlations that make electrons heavier are left out.", "The remaining notes are on the crystal's structure and ground state.", "A real form can lie above another if it is made at high pressure or temperature. DFT can also misrank two forms, as r²SCAN puts rutile above anatase, and hcp Co above bcc."], "caution": "The crystal's structure or ground state is in some doubt; see the notes after the results.", "structure": {"cell": {"a": 10.104}, "sites": [["Sr", "16c", 0.0731, 0.0731, 0.0731], ["Bi", "12a", 0.375, 0, 0.25]], "relaxed_in": "r²SCAN+rVV10", "starting_structure": "a measured one from the Crystallography Open Database"}, "values": {"plasma_frequency_eV": 1.76, "rms_fermi_velocity_1e5_m_per_s": 2.28, "resistivity_times_mean_free_path_1e-16_ohm_m2": 40.8}, "ground_state": {"method": "r²SCAN+rVV10", "program": "dft", "energy_above_hull_meV_per_atom": 22, "magnetic_order": "none"}, "notes_on_the_results": {"notes": ["The remaining notes are on the crystal's structure and ground state.", "The crystal lies 22 meV per atom above another structure of this formula, one built by analogy with a form of Sr₄As₃, in space group Pbam.", "Spin–orbit coupling takes the ground state's density of states at the Fermi level from 0.81 to 0.40 per eV per atom. So large a change may come from a sharp peak, and is then unreliable."]}, "run_times": {"this_property": ["r²SCAN+rVV10 single point with band energies, 5 runs (14 atoms, 5×5×5 k-mesh): from 14 s (bands at 16 k-points) to 65 s (bands at 320 k-points) on 16 vCPUs (AMD EPYC), summing to 2.9 min.", "BoltzTraP2, band interpolation and Boltzmann transport, 3 runs (14 atoms): from 2 s (6 bands, 56 irreducible k-points) to 4 s (8 bands, 29 irreducible k-points) on 4 vCPUs (AMD EPYC), summing to 9 s.", "Together these used 48 vCPU-minutes."]}}